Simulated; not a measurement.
{"formula": "BaCuTeF", "space_group": "P4/nmm", "property": "Raman spectrum", "method": {"name": "harmonic modes at Γ, from force constants, Born charges and Raman tensors by perturbation theory in r²SCAN, with Placzek's formula for a powder's areas at 532 nm and 300 K, off resonance", "program": "The DFT code, with our own scripts for the modes, their symmetries and their areas", "known_error": "In our tests on 40 insulators, half of 110 measured Raman lines were met within 1.4%, and nine in ten within 7%; none of those crystals had an imaginary mode at Γ."}, "notes": ["Strongest means of largest area. Widths aren't calculated, and a narrow line may stand taller.", "A mode whose frequency is imaginary or zero has no Raman strength.", "Only a few kinds of bond are examined in naming a mode's motion, so it may also stretch others.", "A negative frequency is an imaginary one.", "The values leave out spin–orbit coupling.", "The remaining notes are on the crystal's structure and ground state.", "r²SCAN puts Cu's and Ag's filled d levels too high, so such a compound's gap is typically 0.6 to 1.1 eV too narrow, and can close.", "With spin–orbit coupling a gap in r²SCAN is usually too narrow, so it needn't be nearer the real one than the gap without."], "caution": "Some of these results are doubtful; see the notes after them.", "values": {"lines_allowed_by_symmetry": 8, "strongest_line_cm-1": null, "strongest_line_percent_of_area": null, "strongest_line_efficiency_1e-9_per_cm_per_sr": null, "total_efficiency_1e-9_per_cm_per_sr": null, "lines": [{"frequency_cm-1": -26, "symmetry": "Eg", "area_percent_of_strongest": null, "kinetic_energy_and_motion": "Cu 60%, Te 37%"}, {"frequency_cm-1": 89, "symmetry": "Eg", "area_percent_of_strongest": null, "kinetic_energy_and_motion": "Ba 88%"}, {"frequency_cm-1": 99, "symmetry": "B1g", "area_percent_of_strongest": null, "kinetic_energy_and_motion": "Cu 100%; stretches Cu–Te"}, {"frequency_cm-1": 115, "symmetry": "A1g", "area_percent_of_strongest": null, "kinetic_energy_and_motion": "Ba 59%, Te 41%"}, {"frequency_cm-1": 135, "symmetry": "Eg", "area_percent_of_strongest": null, "kinetic_energy_and_motion": "Te 62%, Cu 31%; stretches Cu–Te"}, {"frequency_cm-1": 140, "symmetry": "A1g", "area_percent_of_strongest": null, "kinetic_energy_and_motion": "Te 59%, Ba 41%"}, {"frequency_cm-1": 200, "symmetry": "B1g", "area_percent_of_strongest": null, "kinetic_energy_and_motion": "F 100%; stretches Ba–F"}, {"frequency_cm-1": 239, "symmetry": "Eg", "area_percent_of_strongest": null, "kinetic_energy_and_motion": "F 98%; stretches Ba–F"}], "optical_modes_by_where_symmetry_allows_them": {"Raman": "2A1g + 2B1g + 4Eg", "infrared": "3A2u + 3Eu"}, "mean_electronic_permittivity": 6.14}, "structure": {"origin_choice": 2, "cell": {"a": 4.422, "c": 9.415}, "sites": [["Ba", "2c", 0.25, 0.25, 0.3433], ["Cu", "2a", 0.75, 0.25, 0], ["Te", "2c", 0.25, 0.25, 0.8401], ["F", "2b", 0.75, 0.25, 0.5]], "relaxed_in": "r²SCAN", "starting_structure": "a calculated one from the Materials Project"}, "ground_state": {"method": "r²SCAN", "program": "dft", "energy_above_hull_meV_per_atom": 0, "magnetic_order": "none"}, "notes_on_the_results": {"notes": ["By the unsettled areas, the line of largest area above 50 cm⁻¹, at 99 cm⁻¹ and of symmetry B1g, has an efficiency of 977 × 10⁻⁹ per cm and steradian, and 44% of the area of all the lines above 50 cm⁻¹. Together, they have 2204 × 10⁻⁹ per cm and steradian.", "No strongest line or area counts as a value, since the structure is unstable as calculated.", "In the vibration at 99 cm⁻¹, with the largest move of an atom taken as 0.1 Å, the first-order changes of length include −0.06 to +0.06 Å for Cu–Te (2.67 Å long).", "With a least direct gap of only 1.23 eV in r²SCAN, the Raman strengths are rough, and in our test a gap of 1.2 eV gave ZnO the wrong strongest line. They grow fast as a gap narrows, so any error in the gap shows in them, and a laser of 2.33 eV that is near the real gap, or above it, gives other strengths, by resonance.", "An imaginary frequency means that in r²SCAN the crystal would distort along that vibration. Moving the atoms along the vibration at 26i cm⁻¹ would lower the space group to C2/m or P2_1/m, or further, depending on how its components are combined.", "Its harmonic spectrum, by frozen waves, has a mode of 32i cm⁻¹ at Z, so the crystal may distort at 0 K, and all of this is for the undistorted structure."]}, "run_times": {"this_property": ["r²SCAN DFPT Γ-point phonons, permittivity and Born charges with their ground state (8 atoms, 128 k-points, further k-points of its own for the field's response): 55 s on 16 vCPUs (AMD EPYC).", "r²SCAN DFPT Raman tensors and χ⁽²⁾ with their ground state (8 atoms, 75 k-points, 500-point k-mesh for the density and further k-points of its own for the field's response): 2.6 min on 16 vCPUs (AMD EPYC).", "Together these used 57 vCPU-minutes."]}}